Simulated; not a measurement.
{"formula": "MgCdSe2", "space_group": "Cm", "property": "spontaneous polarisation and its reversal", "method": {"name": "r²SCAN+rVV10, by the Berry phase along a path from a relaxed non-polar structure, at 0 K", "program": "The DFT code, with our own scripts for that structure, the path, the branch and the barrier", "known_error": "In our tests on 22 ferroelectric phases, the polarisation at 0 K was typically 28% from the one measured at finite temperature and usually too high, by half or more in all five with barriers under 5 meV per atom. At worst it was 6.6 times the measured one in SrBi₂Ta₂O₉ and 3.5 times in Sn₂P₂S₆, or 1.9 and 2.3 times other published values, which we took up only after seeing those misses. No measurement tests the barrier or the field."}, "notes": ["The polarisation is the change from the reference, a non-polar structure halfway to the reversed crystal, on the one branch that the Berry phase follows over 7 points of a path from there to the crystal, which are interpolated and not relaxed. It is the charge that this route carries, and one that moves other atoms, or turns whole molecules, can give another size or the opposite sign.", "The components add as vectors along the cell's oblique axes, and so aren't projections.", "The reference was relaxed with its symmetry held, and is given with its own axes, origin and order of sites.", "The shifts of the crystal's sites run from the reference to the crystal, and are measured from the mean of the Se atoms.", "The reference is the top of the path. Another route could be easier.", "The ideal field comes from the path's steepest slope of the energy against the polarisation, with the whole crystal turning over at once. Real crystals switch at far lower fields, by moving the walls between domains, if they don't break down first.", "Of four far references that were found, DFT was given only the one that a learned potential, PET-OMat, chose after relaxing each itself. No value here is the potential's.", "References were sought only in the crystal's primitive cell. An antipolar order that needs a larger cell wasn't tried, and could lie far lower, even below the crystal.", "Beside a near reference, a far one is taken for the top of the polar well only where a firm path with a low barrier leads to it.", "The remaining notes are on the crystal's structure and ground state.", "The gap in r²SCAN+rVV10 is typically 20 to 30% too narrow, by our tests."], "caution": "Some of these results are doubtful; see the notes after them.", "values": {"spontaneous_polarisation_μC_per_cm2": 50.2, "switching_barrier_upper_bound_meV_per_atom": 69.5, "polar_well_depth_upper_bound_meV_per_atom": 69.5, "ideal_switching_field_upper_bound_MV_per_cm": 22.8, "its_components_along_the_axes_μC_per_cm2": {"a": -56.7, "c": -26.6}, "quanta_between_branches_μC_per_cm2": {"a": 115, "c": 54.2}, "shifts_along_the_polarisation_Å": {"Mg1": 0.86, "Mg2": 0.85, "Cd1": 0.83, "Cd2": 0.89, "Se1": 0.06, "Se2": -0.11, "Se3": -0.05, "Se4": 0.1}, "reference_band_gap_eV": 1.62, "reference_energy_above_the_crystal_meV_per_atom": 69.5, "reference_structure": {"space_group": "C2/m", "cell": {"a": 13.96, "b": 4.534, "c": 7.834, "beta": 123.73}, "sites": [["Mg", "4i", 0.1262, 0, 0.4568], ["Cd", "4i", 0.3745, 0, 0.0387], ["Se", "4i", 0.1163, 0, 0.7805], ["Se", "4i", 0.3672, 0, 0.697]]}}, "structure": {"cell": {"a": 15.682, "b": 4.265, "c": 7.363, "beta": 117.87}, "sites": [["Mg", "2a", 0, 0, 0], ["Mg", "2a", 0.2528, 0, 0.5879], ["Cd", "2a", 0.5027, 0, 0.5003], ["Cd", "2a", 0.7496, 0, 0.081], ["Se", "2a", 0.0674, 0, 0.392], ["Se", "2a", 0.3123, 0, 0.3175], ["Se", "2a", 0.5588, 0, 0.899], ["Se", "2a", 0.814, 0, 0.8071]], "relaxed_in": "r²SCAN+rVV10", "starting_structure": "a calculated one from the Alexandria database"}, "ground_state": {"method": "r²SCAN+rVV10", "program": "dft", "energy_above_hull_meV_per_atom": 12, "magnetic_order": "none"}, "notes_on_the_results": {"notes": ["The path has a gap at every point that was calculated.", "The search went on to far references, which take a large shear, or a shift of over 1.2 Å for some atom or 0.56 Å as a root mean square. Their paths' values are printed only for comparison, since a real crystal may well not switch by so long a route.", "A far one, in space group R-3m, lies 34.4 meV per atom above the crystal. Its unrelaxed path's barrier is 136 meV per atom, and it carries 50.2 μC/cm²."]}, "run_times": {"this_property": ["r²SCAN+rVV10 relaxation, 2 runs (8 atoms): 19 s (45 k-points, 5 steps) and 28 s (48 k-points, 11 steps) on 4 vCPUs (AMD EPYC).", "r²SCAN+rVV10 relaxation, 3 runs (8 atoms): from 8 s (54 k-points, 4 steps) to 17 s (48 k-points, 11 steps) on 16 vCPUs (AMD EPYC), summing to 41 s.", "r²SCAN+rVV10 single point, 2 runs: 16 s (8 atoms, 192 k-points) and 16 s (4 atoms, 480 k-points) on 4 vCPUs (AMD EPYC).", "r²SCAN+rVV10 single point with band energies (8 atoms, 45 k-points, bands at 110 k-points): 6 s on 16 vCPUs (AMD EPYC).", "r²SCAN+rVV10 single point with band energies, 4 runs: from 8 s (4 atoms, 108 k-points, bands at 17 k-points) to 13 s (4 atoms, 108 k-points, bands at 362 k-points) on 4 vCPUs (AMD EPYC), summing to 41 s.", "r²SCAN+rVV10 single point with Berry-phase polarisation, 7 runs (8 atoms, 196 k-points): 22 to 31 s each on 4 vCPUs (AMD EPYC), summing to 3.4 min.", "r²SCAN+rVV10 single point with Berry-phase polarisation, 11 runs (8 atoms, 256 k-points): 10 to 19 s each on 16 vCPUs (AMD EPYC), summing to 2.8 min.", "The learned potential PET-OMat, screening of polarisation-switching paths (8 atoms, 4 paths): 17 s on 4 vCPUs (AMD EPYC).", "Together these used 80 vCPU-minutes."]}}